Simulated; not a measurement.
{"formula": "Mn2In2O7", "space_group": "Fd-3m", "property": "infrared spectrum", "method": {"name": "r²SCAN+U (U = 1.7 eV on Mn), from the harmonic vibrations at Γ and the Born charges, with those charges from Berry phases, and with the electronic permittivity in HSE06", "program": "dft", "known_error": "In our tests of r²SCAN on 200 measured infrared and Raman lines of 41 crystals, half of the frequencies were within 1.6% and nine in ten within 7%, soft ones worst, but no intensity was compared with a measurement; none of those tests was on a magnet."}, "notes": ["In our tests HSE06's electronic permittivity was 5% below the measured one in MnO, and 7 to 25% below PBEsol+U's in four oxides.", "By symmetry, the optical modes are A1g + Eg + 4T2g, seen in Raman spectra alone; 7T1u, seen in infrared spectra alone; and 3A2u + 3Eu + 2T1g + 4T2u, seen in neither.", "The lines are at their harmonic, transverse frequencies. Stability away from Γ wasn't calculated. Intensities are areas, averaged over directions and for a mole of the formula as it's written. A relative one has the largest as 100, and is null where symmetry forbids the line. Only the main shares of the kinetic energy are given. A line with no motion named may still stretch bonds.", "The remaining notes are on the crystal's structure and ground state.", "In our tests on oxides, the gap in r²SCAN with a U missed measured ones by 0.5 eV on average, and was about as often too wide as too narrow.", "r²SCAN+U can choose the wrong magnetic order, or give one to a crystal that really has none."], "values": {"infrared_active_lines": 7, "strongest_line_cm-1": 468, "its_intensity_km_per_mol": 6466, "total_intensity_km_per_mol": 11752, "highest_polar_longitudinal_frequency_cm-1": 734, "lines": [{"frequency_cm-1": 68, "symmetry": "T2u", "relative_intensity": null, "raman_active": false, "kinetic_energy": "In 100%"}, {"frequency_cm-1": 108, "symmetry": "Eu", "relative_intensity": null, "raman_active": false, "kinetic_energy": "In 92%"}, {"frequency_cm-1": 133, "symmetry": "T1u", "relative_intensity": 13, "raman_active": false, "kinetic_energy": "In 57%, Mn 27%, O 17%"}, {"frequency_cm-1": 160, "symmetry": "T1u", "relative_intensity": 0, "raman_active": false, "kinetic_energy": "In 77%"}, {"frequency_cm-1": 230, "symmetry": "T1g", "relative_intensity": null, "raman_active": false, "kinetic_energy": "O 100%"}, {"frequency_cm-1": 252, "symmetry": "T2u", "relative_intensity": null, "raman_active": false, "kinetic_energy": "Mn 79%, O 21%"}, {"frequency_cm-1": 273, "symmetry": "Eu", "relative_intensity": null, "raman_active": false, "kinetic_energy": "O 55%, Mn 38%"}, {"frequency_cm-1": 279, "symmetry": "T1u", "relative_intensity": 6, "raman_active": false, "kinetic_energy": "O 70%, Mn 29%"}, {"frequency_cm-1": 286, "symmetry": "A2u", "relative_intensity": null, "raman_active": false, "kinetic_energy": "In 84%"}, {"frequency_cm-1": 298, "symmetry": "T2g", "relative_intensity": null, "raman_active": true, "kinetic_energy": "O 100%"}, {"frequency_cm-1": 351, "symmetry": "Eg", "relative_intensity": null, "raman_active": true, "kinetic_energy": "O 100%"}, {"frequency_cm-1": 352, "symmetry": "T1u", "relative_intensity": 0, "raman_active": false, "kinetic_energy": "O 55%, Mn 43%"}, {"frequency_cm-1": 363, "symmetry": "T2u", "relative_intensity": null, "raman_active": false, "kinetic_energy": "O 83%, Mn 17%"}, {"frequency_cm-1": 375, "symmetry": "A2u", "relative_intensity": null, "raman_active": false, "kinetic_energy": "Mn 59%, O 26%, In 15%", "motion": "stretches Mn–O"}, {"frequency_cm-1": 427, "symmetry": "T2g", "relative_intensity": null, "raman_active": true, "kinetic_energy": "O 100%"}, {"frequency_cm-1": 468, "symmetry": "T1u", "relative_intensity": 100, "raman_active": false, "kinetic_energy": "O 50%, Mn 44%", "motion": "stretches Mn–O"}, {"frequency_cm-1": 486, "symmetry": "A2u", "relative_intensity": null, "raman_active": false, "kinetic_energy": "O 65%, Mn 34%"}, {"frequency_cm-1": 507, "symmetry": "A1g", "relative_intensity": null, "raman_active": true, "kinetic_energy": "O 100%"}, {"frequency_cm-1": 541, "symmetry": "Eu", "relative_intensity": null, "raman_active": false, "kinetic_energy": "Mn 56%, O 43%", "motion": "stretches Mn–O"}, {"frequency_cm-1": 543, "symmetry": "T1u", "relative_intensity": 17, "raman_active": false, "kinetic_energy": "O 86%", "motion": "stretches Mn–O"}, {"frequency_cm-1": 550, "symmetry": "T2g", "relative_intensity": null, "raman_active": true, "kinetic_energy": "O 100%"}, {"frequency_cm-1": 603, "symmetry": "T1u", "relative_intensity": 45, "raman_active": false, "kinetic_energy": "O 86%", "motion": "stretches Mn–O"}, {"frequency_cm-1": 619, "symmetry": "T1g", "relative_intensity": null, "raman_active": false, "kinetic_energy": "O 100%", "motion": "stretches Mn–O"}, {"frequency_cm-1": 672, "symmetry": "T2u", "relative_intensity": null, "raman_active": false, "kinetic_energy": "O 96%", "motion": "stretches Mn–O"}, {"frequency_cm-1": 751, "symmetry": "T2g", "relative_intensity": null, "raman_active": true, "kinetic_energy": "O 100%", "motion": "stretches Mn–O"}]}, "structure": {"origin_choice": 2, "cell": {"a": 9.734}, "sites": [["Mn", "16c", 0, 0, 0], ["In", "16d", 0.5, 0.5, 0.5], ["O", "8b", 0.375, 0.375, 0.375], ["O", "48f", 0.3309, 0.125, 0.125]], "relaxed_in": "r²SCAN+U (U = 1.7 eV on Mn)", "starting_structure": "a calculated one from the Materials Project"}, "ground_state": {"method": "r²SCAN+U", "program": "dft", "energy_above_hull_meV_per_atom": 0, "magnetic_order": "ferromagnetic"}, "notes_on_the_results": {"notes": ["The Born charges, as means over directions and each element's atoms, are 4.65 for Mn, 3.60 for In and −2.36 for O. A flat surface's strongest phonon polariton, at which the permittivity is −1, lies at 712 cm⁻¹.", "The remaining notes are on the crystal's structure and ground state.", "The gap depends on the magnetic order: on the k-points of the final runs in r²SCAN+U, an order with opposed spins at +12.9 meV per Mn has a gap about 0.4 eV wider than the given order's."]}, "run_times": {"this_property": ["r²SCAN+U finite-difference Γ-point phonons with their ground state (22 atoms, 4×4×4 k-mesh, spin-polarised): 19 s on one H100 GPU.", "r²SCAN+U single point with Berry-phase polarisation, 3 runs (22 atoms, 5×5×5 k-mesh, spin-polarised): 36 s to 3.0 min each on 16 vCPUs, summing to 4.5 min.", "r²SCAN+U single point with Berry-phase polarisation, 4 runs (22 atoms, 5×5×5 k-mesh, spin-polarised): 11 to 16 s each on one H100 GPU, summing to 52 s.", "HSE06 single point (22 atoms, 3×3×3 k-mesh, spin-polarised): 18 s on 16 vCPUs (AMD EPYC).", "HSE06 DFPT permittivity and Born charges with their ground state (22 atoms, 3×3×3 k-mesh, 6×6×6 k-mesh for the field's response in a reduced basis, 2×2×2 k-mesh for the exact exchange in that response, spin-polarised): 9.7 min on 32 vCPUs (AMD EPYC).", "Together these used 6.5 vCPU-hours and 72 s of an H100."]}}